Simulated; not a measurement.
{"formula": "Sc2HfZr3N6", "space_group": "C2/m", "property": "plasma frequency and Fermi velocity", "method": {"name": "r²SCAN", "program": "The DFT code and BoltzTraP2 26.3.1", "known_error": "In our tests on 28 metals, its plasma frequencies missed the measured ones by 13% in the median and were mostly too high, most of all in the magnets Fe and FeSn, at 1.7 and 2.6 times the measured."}, "notes": ["BoltzTraP2 interpolated the bands from 3312 irreducible k-points. The sums over the Fermi surface are at 300 K, without spin–orbit coupling. The plasma frequency is Drude's, unscreened. All electrons are taken to have one mean free path λ, which isn't calculated. Correlations that make electrons heavier are left out."], "values": {"plasma_frequency_eV": 6.33, "rms_fermi_velocity_1e5_m_per_s": 8.32, "resistivity_times_mean_free_path_1e-16_ohm_m2": 10.7, "lowest_plasma_frequency_eV": 5.93, "highest_plasma_frequency_eV": 6.56, "resistivity_times_mean_free_path_along_best_axis_1e-16_ohm_m2": 10.1, "resistivity_times_mean_free_path_along_worst_axis_1e-16_ohm_m2": 11.8}, "structure": {"cell": {"a": 5.557, "b": 9.627, "c": 5.578, "beta": 109.36}, "sites": [["Sc", "4g", 0, 0.3331, 0], ["Hf", "2a", 0, 0, 0], ["Zr", "2d", 0, 0.5, 0.5], ["Zr", "4h", 0, 0.1691, 0.5], ["N", "4i", 0.2487, 0, 0.7532], ["N", "8j", 0.2468, 0.1657, 0.2441]], "relaxed_in": "r²SCAN", "starting_structure": "a calculated one from the Alexandria database"}, "ground_state": {"method": "r²SCAN", "program": "dft", "energy_above_hull_meV_per_atom": 10, "magnetic_order": "none"}, "notes_on_the_results": {"notes": ["The plasma frequency is 6.56 eV normal to the bc plane, 6.49 along b and 5.93 along c, with a root mean square of 6.33. On their own k-mesh, these sums have 0.26 states per eV and atom at the Fermi level.", "The resistivity times λ is 10.1 × 10⁻¹⁶ Ω m² at 3° from the normal to the bc plane, 10.2 along b and 11.8 at 3° from c, with a harmonic mean of 10.7."]}, "run_times": {"this_property": ["r²SCAN single point with band energies, 8 runs (12 atoms, 288 k-points): from 13 s (bands at 159 k-points) to 37 s (bands at 1,656 k-points) on 16 vCPUs (AMD EPYC), summing to 3.2 min.", "BoltzTraP2, band interpolation and Boltzmann transport, 3 runs (12 atoms): from 9 s (5 bands, 159 irreducible k-points) to 16 s (6 bands, 1,233 irreducible k-points) on 4 vCPUs (AMD EPYC), summing to 37 s.", "BoltzTraP2, band interpolation and Boltzmann transport (12 atoms, 6 bands, 3,312 irreducible k-points): 36 s on 32 vCPUs (AMD EPYC).", "Together these used 73 vCPU-minutes."]}}